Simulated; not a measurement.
{"material": "monolayer HfS₂ on TiS₂", "family": "contacts to monolayer semiconductors", "design": {"channel": "HfS2", "contact": "TiS2", "face": null}, "system": "monolayer HfS₂ on TiS₂", "channel": "HfS₂", "contact": "TiS₂", "contact_structure": "1T", "contact_face": "(0001)", "method": "One unstrained sheet on a slab of the contact, relaxed in r²SCAN+rVV10 by our DFT code, with 0.1 eV of Gaussian smearing, from a structure that the learned potential PET-MAD had chosen and relaxed. The free sheet's HSE06 band edges, with spin–orbit shifts from r²SCAN in VASP, are placed by the electrostatic potential at the sheet's innermost atoms. The values are the cells' weighted mean.", "check_against_measurements": {"summary": "Against published spectra of 18 monolayers on clean conductors (such as those of Bruix et al.), hole barriers were 0.20 eV off (root mean square, and 0.64 at worst), and the change from one channel to another 0.13 eV off, while three monolayer transistors' electron barriers (Xing et al. and Liu et al.) were 0.16 to 0.63 eV under the calculated ones. The change from one contact to another is much less sure: in those spectra it was 0.23 eV off, no better than predicting no change (0.20), and in devices, mostly of thicker flakes that were calculated as one sheet, it was 0.34 eV off against 0.42, a gain that rests on one laboratory's series, with only 5 of 14 large calculated changes measured at half their size or more. One more measured contact gave no result, as its relaxation didn't settle. A later comparison, with one spectrum each of MoSSe, WSSe, PtTe₂, phosphorene, arsenene and PbI₂ (such as that of Sakano et al.), was worse: their hole barriers were 0.38 eV off (0.73 for phosphorene), and a change of channel 0.41 eV, against 0.73 for predicting none. Beyond those, only the dichalcogenides of Mo and W, PtSe₂, InSe and GaSe were compared. The other properties, the metallic compounds and most of the other contacts weren't.", "properties": {"electron barrier": {"bar": "missed, with an error of 0.23 eV in a change of contact in spectra, against 0.20 for predicting no change, though it met the bar in devices and, over all the spectra, for a change of channel", "least_change_taken_as_resolved": "0.45 eV"}, "hole barrier": {"bar": "missed, with an error of 0.23 eV in a change of contact in spectra, against 0.20 for predicting no change, though it met the bar in devices and, over all the spectra, for a change of channel", "least_change_taken_as_resolved": "0.45 eV"}}, "failed": {"a barrier's change between two contacts, against spectra": "an error in a change of 0.23 eV, against a bar of 0.40 and 0.20 for predicting no change, though it beat that against devices"}}, "limits": "This is an ideal, clean and static contact to an undoped sheet, unlike a metal that is evaporated straight onto one. The free sheet's edges are moved rigidly, which leaves out the contact's screening of the gap and the mixing of their states. Barriers read from transistors can be far lower. Only pure Fe, Co and Ni have spin, and no charge density wave is looked for, though a contact's free top layer can relax into one. The sheet can shift one thin slab's work function by up to about 0.3 eV.", "definitions": "The electron barrier is the sheet's conduction edge less the Fermi level, and the hole barrier the Fermi level less its valence edge. The spacing is between the two facing planes of atoms. The work of separation parts the two without letting either relax.", "free_sheet": {"structure": "1T", "lattice_A": [3.633, 3.633], "ionisation_energy_eV": 6.946, "electron_affinity_eV": 4.893}, "values": {"electron_barrier_eV": 0.935, "hole_barrier_eV": 1.119, "work_function_of_slab_underside_eV": 5.9, "vacuum_level_change_on_adding_sheet_eV": -0.074, "rigid_work_of_separation_J_per_m2": 0.245, "spacing_between_outer_planes_A": 3.265}, "cells": [{"contact_thickness": "2 layers", "contact_strains": [0.0357, -0.0412], "area_A2": 160.05, "weight": 1, "values": {"electron_barrier_eV": 0.935, "hole_barrier_eV": 1.119, "work_function_of_slab_underside_eV": 5.9, "vacuum_level_change_on_adding_sheet_eV": -0.074, "rigid_work_of_separation_J_per_m2": 0.245, "spacing_between_outer_planes_A": 3.265}, "largest_force_eV_per_A": 0.022, "structure_from_learned_potential": {"cell_A": [[-10.9, -6.293, 0.0], [3.633, -12.586, 0.0], [0.0, 0.0, 28.957]], "symbols": ["Hf", "S", "S", "Hf", "S", "S", "Hf", "S", "S", "Hf", "S", "S", "Hf", "S", "S", "Hf", "S", "S", "Hf", "S", "S", "Hf", "S", "S", "Hf", "S", "S", "Hf", "S", "S", "Hf", "S", "S", "Hf", "S", "S", "Hf", "S", "S", "Hf", "S", "S", "S", "S", "S", "S", "S", "S", "S", "S", "S", "S", "S", "S", "S", "S", "S", "S", "Ti", "Ti", "Ti", "Ti", "Ti", "Ti", "Ti", "Ti", "Ti", "Ti", "Ti", "Ti", "Ti", "Ti", "Ti", "Ti", "S", "S", "S", "S", "S", "S", "S", "S", "S", "S", "S", "S", "S", "S", "S", "S", "S", "S", "S", "S", "S", "S", "S", "S", "S", "S", "S", "S", "S", "S", "S", "S", "Ti", "Ti", "Ti", "Ti", "Ti", "Ti", "Ti", "Ti", "Ti", "Ti", "Ti", "Ti", "Ti", "Ti", "Ti", "Ti", "S", "S", "S", "S", "S", "S", "S", "S", "S", "S", "S", "S", "S", "S", "S", "S"], "positions_A": [[-11.525, -24.954, 20.525], [-11.527, -22.844, 21.941], [-9.712, -23.907, 19.086], [-13.339, -21.81, 20.49], [-13.334, -19.713, 21.929], [-11.516, -20.758, 19.058], [-15.15, -18.665, 20.5], [-15.15, -16.573, 21.949], [-13.327, -17.603, 19.076], [-9.707, -21.807, 20.504], [-9.701, -19.704, 21.934], [-7.887, -20.765, 19.064], [-11.517, -18.663, 20.498], [-11.508, -16.566, 21.943], [-9.699, -17.605, 19.062], [-13.332, -15.516, 20.527], [-13.335, -13.411, 21.957], [-11.523, -14.455, 19.088], [-6.073, -21.81, 20.511], [-6.076, -19.704, 21.937], [-4.251, -20.772, 19.08], [-7.888, -18.663, 20.492], [-7.878, -16.561, 21.926], [-6.069, -17.621, 19.054], [-9.7, -15.513, 20.504], [-9.695, -13.415, 21.942], [-7.89, -14.457, 19.058], [-11.52, -12.365, 20.52], [-11.524, -10.262, 21.947], [-9.71, -11.317, 19.073], [-4.259, -18.666, 20.503], [-4.257, -16.557, 21.924], [-2.439, -17.624, 19.073], [-6.07, -15.517, 20.483], [-6.066, -13.423, 21.926], [-4.249, -14.463, 19.05], [-7.885, -12.369, 20.502], [-7.89, -10.275, 21.946], [-6.064, -11.316, 19.072], [-6.071, -9.227, 20.524], [-6.08, -7.12, 21.951], [-4.252, -8.176, 19.101], [-7.624, -7.182, 15.75], [-5.122, -4.834, 15.742], [-2.636, -2.478, 15.767], [-0.142, -0.112, 15.775], [-6.73, -10.325, 15.746], [-4.228, -7.974, 15.711], [-1.729, -5.63, 15.738], [0.769, -3.259, 15.769], [-5.826, -13.476, 15.764], [-3.337, -11.114, 15.733], [-0.839, -8.773, 15.727], [1.668, -6.411, 15.759], [-4.903, -16.626, 15.767], [-2.415, -14.267, 15.763], [0.071, -11.913, 15.756], [2.573, -9.556, 15.765], [-6.184, -8.481, 14.315], [-3.672, -6.126, 14.306], [-1.169, -3.777, 14.345], [-9.581, -7.7, 14.355], [-5.282, -11.636, 14.331], [-2.779, -9.28, 14.299], [-0.266, -6.927, 14.328], [-8.674, -10.851, 14.348], [-4.366, -14.78, 14.35], [-1.872, -12.428, 14.339], [0.633, -10.077, 14.337], [-7.769, -14.003, 14.348], [-7.083, -5.332, 14.338], [-4.582, -2.982, 14.346], [1.545, -13.22, 14.355], [-6.86, -17.145, 14.358], [-5.637, -6.627, 12.907], [-3.122, -4.264, 12.918], [-0.629, -1.914, 12.937], [-9.041, -5.848, 12.936], [-4.734, -9.789, 12.901], [-2.216, -7.423, 12.898], [0.28, -5.062, 12.924], [-8.14, -8.996, 12.924], [-3.818, -12.936, 12.923], [-1.311, -10.583, 12.91], [1.19, -8.219, 12.921], [-7.229, -12.149, 12.925], [-2.904, -16.068, 12.93], [-0.4, -13.718, 12.931], [2.097, -11.365, 12.934], [-6.313, -15.294, 12.936], [-7.494, -7.08, 9.836], [-4.996, -4.72, 9.836], [-2.498, -2.36, 9.836], [0.0, 0.0, 9.836], [-6.585, -10.226, 9.836], [-4.087, -7.866, 9.836], [-1.59, -5.506, 9.836], [0.908, -3.146, 9.836], [-5.677, -13.372, 9.836], [-3.179, -11.013, 9.836], [-0.681, -8.653, 9.836], [1.817, -6.293, 9.836], [-4.769, -16.519, 9.836], [-2.271, -14.159, 9.836], [0.227, -11.799, 9.836], [2.725, -9.439, 9.836], [-6.055, -8.391, 8.42], [-3.558, -6.031, 8.42], [-1.06, -3.671, 8.42], [-9.462, -7.604, 8.42], [-5.147, -11.537, 8.42], [-2.649, -9.177, 8.42], [-0.151, -6.817, 8.42], [-8.553, -10.75, 8.42], [-4.239, -14.684, 8.42], [-1.741, -12.324, 8.42], [0.757, -9.964, 8.42], [-7.645, -13.897, 8.42], [-6.964, -5.244, 8.42], [-4.466, -2.884, 8.42], [1.665, -13.11, 8.42], [-6.737, -17.043, 8.42], [-5.526, -6.555, 7.0], [-3.028, -4.195, 7.0], [-0.53, -1.835, 7.0], [-8.932, -5.768, 7.0], [-4.617, -9.702, 7.0], [-2.119, -7.342, 7.0], [0.378, -4.982, 7.0], [-8.023, -8.915, 7.0], [-3.709, -12.848, 7.0], [-1.211, -10.488, 7.0], [1.287, -8.128, 7.0], [-7.115, -12.062, 7.0], [-2.801, -15.995, 7.0], [-0.303, -13.635, 7.0], [2.195, -11.275, 7.0], [-6.207, -15.208, 7.0]]}, "structure_after_dft": {"cell_A": [[-10.9, -6.293, 0.0], [3.633, -12.586, 0.0], [0.0, 0.0, 28.957]], "symbols": ["Hf", "S", "S", "Hf", "S", "S", "Hf", "S", "S", "Hf", "S", "S", "Hf", "S", "S", "Hf", "S", "S", "Hf", "S", "S", "Hf", "S", "S", "Hf", "S", "S", "Hf", "S", "S", "Hf", "S", "S", "Hf", "S", "S", "Hf", "S", "S", "Hf", "S", "S", "S", "S", "S", "S", "S", "S", "S", "S", "S", "S", "S", "S", "S", "S", "S", "S", "Ti", "Ti", "Ti", "Ti", "Ti", "Ti", "Ti", "Ti", "Ti", "Ti", "Ti", "Ti", "Ti", "Ti", "Ti", "Ti", "S", "S", "S", "S", "S", "S", "S", "S", "S", "S", "S", "S", "S", "S", "S", "S", "S", "S", "S", "S", "S", "S", "S", "S", "S", "S", "S", "S", "S", "S", "S", "S", "Ti", "Ti", "Ti", "Ti", "Ti", "Ti", "Ti", "Ti", "Ti", "Ti", "Ti", "Ti", "Ti", "Ti", "Ti", "Ti", "S", "S", "S", "S", "S", "S", "S", "S", "S", "S", "S", "S", "S", "S", "S", "S"], "positions_A": [[-11.523, -24.954, 20.439], [-11.526, -22.845, 21.855], [-9.712, -23.908, 18.996], [-13.337, -21.808, 20.402], [-13.332, -19.716, 21.847], [-11.517, -20.755, 18.97], [-15.148, -18.663, 20.414], [-15.152, -16.576, 21.869], [-13.326, -17.601, 18.992], [-9.705, -21.805, 20.414], [-9.698, -19.707, 21.849], [-7.886, -20.763, 18.972], [-11.515, -18.661, 20.415], [-11.506, -16.568, 21.864], [-9.698, -17.602, 18.976], [-13.332, -15.514, 20.447], [-13.336, -13.411, 21.877], [-11.524, -14.456, 19.005], [-6.072, -21.808, 20.419], [-6.075, -19.707, 21.851], [-4.249, -20.772, 18.989], [-7.886, -18.66, 20.404], [-7.876, -16.562, 21.843], [-6.067, -17.618, 18.965], [-9.698, -15.51, 20.42], [-9.694, -13.415, 21.861], [-7.889, -14.456, 18.972], [-11.519, -12.363, 20.436], [-11.523, -10.261, 21.862], [-9.71, -11.319, 18.986], [-4.257, -18.663, 20.415], [-4.256, -16.559, 21.84], [-2.437, -17.624, 18.984], [-6.068, -15.513, 20.395], [-6.065, -13.424, 21.845], [-4.249, -14.461, 18.962], [-7.883, -12.366, 20.416], [-7.892, -10.276, 21.863], [-6.064, -11.317, 18.986], [-6.07, -9.225, 20.438], [-6.08, -7.122, 21.867], [-4.25, -8.177, 19.014], [-7.582, -7.116, 15.719], [-5.068, -4.81, 15.707], [-2.598, -2.414, 15.738], [-0.09, -0.09, 15.746], [-6.689, -10.258, 15.715], [-4.173, -7.952, 15.676], [-1.688, -5.569, 15.702], [0.822, -3.239, 15.739], [-5.785, -13.41, 15.733], [-3.281, -11.089, 15.697], [-0.798, -8.709, 15.684], [1.719, -6.391, 15.724], [-4.861, -16.562, 15.737], [-2.36, -14.241, 15.729], [0.108, -11.847, 15.718], [2.623, -9.536, 15.731], [-6.104, -8.513, 14.278], [-3.645, -6.002, 14.28], [-1.1, -3.796, 14.307], [-9.551, -7.578, 14.332], [-5.2, -11.664, 14.296], [-2.747, -9.153, 14.264], [-0.195, -6.947, 14.279], [-8.645, -10.728, 14.318], [-4.284, -14.808, 14.314], [-1.842, -12.299, 14.299], [0.709, -10.095, 14.293], [-7.738, -13.877, 14.317], [-7.006, -5.364, 14.294], [-4.557, -2.856, 14.317], [1.62, -13.238, 14.322], [-6.827, -17.02, 14.33], [-5.583, -6.564, 12.871], [-3.056, -4.24, 12.882], [-0.577, -1.849, 12.906], [-8.975, -5.826, 12.903], [-4.683, -9.726, 12.864], [-2.152, -7.397, 12.856], [0.334, -4.994, 12.888], [-8.076, -8.972, 12.891], [-3.77, -12.872, 12.886], [-1.247, -10.56, 12.869], [1.247, -8.155, 12.882], [-7.162, -12.124, 12.893], [-2.852, -16.003, 12.894], [-0.334, -13.697, 12.895], [2.153, -11.303, 12.899], [-6.246, -15.272, 12.905], [-7.494, -7.08, 9.945], [-4.996, -4.72, 9.945], [-2.498, -2.36, 9.945], [0.0, 0.0, 9.945], [-6.585, -10.226, 9.945], [-4.087, -7.866, 9.945], [-1.59, -5.506, 9.945], [0.908, -3.146, 9.945], [-5.677, -13.372, 9.945], [-3.179, -11.013, 9.945], [-0.681, -8.653, 9.945], [1.817, -6.293, 9.945], [-4.769, -16.519, 9.945], [-2.271, -14.159, 9.945], [0.227, -11.799, 9.945], [2.725, -9.439, 9.945], [-6.055, -8.391, 8.533], [-3.558, -6.031, 8.533], [-1.06, -3.671, 8.533], [-9.462, -7.604, 8.533], [-5.147, -11.537, 8.533], [-2.649, -9.177, 8.533], [-0.151, -6.817, 8.533], [-8.553, -10.75, 8.533], [-4.239, -14.684, 8.533], [-1.741, -12.324, 8.533], [0.757, -9.964, 8.533], [-7.645, -13.897, 8.533], [-6.964, -5.244, 8.533], [-4.466, -2.884, 8.533], [1.665, -13.11, 8.533], [-6.737, -17.043, 8.533], [-5.526, -6.555, 7.117], [-3.028, -4.195, 7.117], [-0.53, -1.835, 7.117], [-8.932, -5.768, 7.117], [-4.617, -9.702, 7.117], [-2.119, -7.342, 7.117], [0.378, -4.982, 7.117], [-8.023, -8.915, 7.117], [-3.709, -12.848, 7.117], [-1.211, -10.488, 7.117], [1.287, -8.128, 7.117], [-7.115, -12.062, 7.117], [-2.801, -15.995, 7.117], [-0.303, -13.635, 7.117], [2.195, -11.275, 7.117], [-6.207, -15.208, 7.117]]}}], "notes_on_the_results": {"notes": ["the contact's top layer has distorted, by up to 0.09 Å, as in a charge density wave that fits this cell or by the sheet's pull, while the slab's bottom was held flat, so the barriers and the step in the vacuum level include any change that this makes in the contact"]}, "run_times": ["starting structure from the learned potential PET-MAD (138 atoms): 52 s on 16 vCPUs (AMD EPYC).", "r²SCAN+rVV10 relaxation in our DFT code (138 atoms): 1,124 s on 60 vCPUs (AMD EPYC).", "r²SCAN+rVV10 single point in our DFT code (138 atoms): 168 s on 60 vCPUs (AMD EPYC).", "r²SCAN+rVV10 single points on the whole and its two parts in our DFT code (138 atoms): 193 s on 60 vCPUs (AMD EPYC)."]}